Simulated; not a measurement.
{"formula": "SrCuPS4", "space_group": "I-4", "property": "Raman spectrum", "method": {"name": "harmonic modes at Γ, from force constants by displacements in r²SCAN+rVV10, and Born charges and Raman tensors by perturbation theory in r²SCAN, with Placzek's formula for a powder's areas at 532 nm and 300 K, off resonance", "program": "The DFT code, with our own scripts for the modes, their symmetries and their areas", "known_error": "In our tests on 40 insulators, half of 110 measured Raman lines were met within 1.4%, and nine in ten within 7%; the line of largest area was the one that is measured strongest in 8 of 10 crystals (whose spectra we took from memory), and no efficiency was set against a measured one."}, "notes": ["Strongest means of largest area. Widths aren't calculated, and a narrow line may stand taller.", "Only a few kinds of bond are examined in naming a mode's motion, so it may also stretch others.", "Copper's filled 3d levels lie too high in r²SCAN, which often makes the gap far too narrow, so the electrons' response may be several times too large.", "Stability away from Γ wasn't calculated.", "The remaining notes are on the crystal's structure and ground state.", "r²SCAN+rVV10 puts Cu's and Ag's filled d levels too high, so such a compound's gap is typically 0.6 to 1.1 eV too narrow, and can close."], "caution": "Some of these results are doubtful; see the notes after them.", "values": {"lines_allowed_by_symmetry": 13, "strongest_line_cm-1": 411, "strongest_line_percent_of_area": 40, "strongest_line_efficiency_1e-9_per_cm_per_sr": 2700, "total_efficiency_1e-9_per_cm_per_sr": 6600, "lines": [{"frequency_cm-1": 53, "symmetry": "E", "area_percent_of_strongest": 33, "kinetic_energy_and_motion": "S 81%"}, {"frequency_cm-1": 61, "symmetry": "B", "area_percent_of_strongest": 7, "kinetic_energy_and_motion": "Sr 66%, Cu 24%"}, {"frequency_cm-1": 125, "symmetry": "E", "area_percent_of_strongest": 8, "kinetic_energy_and_motion": "Sr 49%, Cu 38%"}, {"frequency_cm-1": 130, "symmetry": "B", "area_percent_of_strongest": 2, "kinetic_energy_and_motion": "Cu 52%, S 38%"}, {"frequency_cm-1": 132, "symmetry": "A", "area_percent_of_strongest": 21, "kinetic_energy_and_motion": "S 100%"}, {"frequency_cm-1": 198, "symmetry": "E", "area_percent_of_strongest": "<1", "kinetic_energy_and_motion": "S 50%, Cu 24%"}, {"frequency_cm-1": 230, "symmetry": "B", "area_percent_of_strongest": 4, "kinetic_energy_and_motion": "S 74%, P 26%"}, {"frequency_cm-1": 258, "symmetry": "A", "area_percent_of_strongest": "<1", "kinetic_energy_and_motion": "S 100%"}, {"frequency_cm-1": 339, "symmetry": "E", "area_percent_of_strongest": 46, "kinetic_energy_and_motion": "S 81%"}, {"frequency_cm-1": 339, "symmetry": "B", "area_percent_of_strongest": 20, "kinetic_energy_and_motion": "S 94%"}, {"frequency_cm-1": 411, "symmetry": "A", "area_percent_of_strongest": 100, "kinetic_energy_and_motion": "S 100%"}, {"frequency_cm-1": 477, "symmetry": "B", "area_percent_of_strongest": 2, "kinetic_energy_and_motion": "P 56%, S 44%; stretches P–S"}, {"frequency_cm-1": 525, "symmetry": "E", "area_percent_of_strongest": 4, "kinetic_energy_and_motion": "P 61%, S 39%; stretches P–S"}], "optical_modes_by_where_symmetry_allows_them": {"Raman": "3A", "Raman and infrared": "5B + 5E"}, "mean_electronic_permittivity": 5.24}, "structure": {"cell": {"a": 6.572, "c": 7.772}, "sites": [["Sr", "2a", 0, 0, 0], ["Cu", "2b", 0, 0, 0.5], ["P", "2c", 0, 0.5, 0.25], ["S", "8g", 0.1543, 0.2632, 0.3672]], "relaxed_in": "r²SCAN+rVV10", "starting_structure": "a calculated one from the Alexandria database"}, "ground_state": {"method": "r²SCAN+rVV10", "program": "dft", "energy_above_hull_meV_per_atom": 114, "magnetic_order": "none"}, "notes_on_the_results": {"notes": ["In the vibration at 411 cm⁻¹, with the largest move of an atom taken as 0.1 Å, the first-order changes of length include +0.10 Å for P–S (2.07 Å long), −0.07 Å for Cu–S (2.26 Å long) and 0.00 to +0.02 Å for Sr–S (2.94 to 3.49 Å long, and changing most at 3.49).", "With a least direct gap of only 2.25 eV in r²SCAN+rVV10, the Raman strengths are rough, and in our test a gap of 1.2 eV gave ZnO the wrong strongest line. They grow fast as a gap narrows, so any error in the gap shows in them, and a laser of 2.33 eV that is near the real gap, or above it, gives other strengths, by resonance.", "Polar modes are given at their transverse frequencies, with only the Raman area that is scattered within about 15 cm⁻¹ of those. Their longitudinal and oblique waves scatter at other frequencies, up to 553 cm⁻¹, and are left out of the lines, the total and the shares."]}, "run_times": {"this_property": ["r²SCAN+rVV10 finite-difference Γ-point phonons with their ground state (7 atoms, 96 k-points): 22 s on 16 vCPUs (AMD EPYC).", "r²SCAN DFPT permittivity and Born charges with their ground state (7 atoms, 96 k-points, further k-points of its own for the field's response): 7 s on 16 vCPUs (AMD EPYC).", "r²SCAN DFPT Raman tensors and χ⁽²⁾ with their ground state (7 atoms, 4×4×4 k-mesh, further k-points of its own for the field's response): 17 s on 16 vCPUs (AMD EPYC).", "Together these used 12 vCPU-minutes."]}}